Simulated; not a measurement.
{"formula": "Ag3AuS2", "space_group": "R32", "property": "spin–orbit splittings at the band edges", "method": {"name": "r²SCAN with spin–orbit coupling", "program": "dft", "known_error": "In our tests on 11 semiconductors with no atom heavier than tellurium, r²SCAN's split-off energies were typically 5% under the measured ones (in Carrier and Wei, arXiv:cond-mat/0403409), while its gaps are usually too narrow, and its spin splittings have had only one test against measurement (Sakano et al., arXiv:1205.3005)."}, "notes": ["The bands, and so the gap, were made self-consistent with spin–orbit coupling, with no atom moved.", "Coordinates of k are in the reciprocal axes of the conventional cell.", "The remaining notes are on the crystal's structure and ground state.", "r²SCAN puts Cu's and Ag's filled d levels too high, so such a compound's gap is typically 0.6 to 1.1 eV too narrow, and can close."], "structure": {"cell": {"a": 7.599, "c": 8.558}, "sites": [["Ag", "9d", 0.6073, 0, 0], ["Au", "3a", 0, 0, 0], ["S", "6c", 0, 0, 0.2684]], "relaxed_in": "r²SCAN", "starting_structure": "a calculated one from the Alexandria database"}, "values": {"r²SCAN_gap_without_the_coupling_eV": 1.4, "r²SCAN_gap_with_the_coupling_eV": 1.38, "valence_top_at": "near k = (0, 0.01, 0.6)", "conduction_bottom_at": "near k = (0, 0.11, 0.01)", "valence_spin_splitting_meV": 26, "conduction_spin_splitting_meV": 9}, "ground_state": {"method": "r²SCAN", "program": "dft", "energy_above_hull_meV_per_atom": 21, "magnetic_order": "none"}, "notes_on_the_results": {"notes": ["Without the coupling, neither edge is a threefold level that lies clear of the other bands, so no split-off energy is given.", "Spins at the valence edge: the band's two branches lie 26 meV apart, with their spins roughly along [0 0 1]. The edge is a valley away from the k-points at which time reversal makes them meet, so it has no Rashba coefficient. Of such points the band comes nearest to the edge at Γ, 322 meV lower, near which its branches part by 2αk, with α of 1.28 eV Å along [0 0 1] and 0.36 across it.", "Spins at the conduction edge: the band's two branches lie 8.9 meV apart. The edge lies 0.108 Å⁻¹ from Γ, where time reversal makes them meet, and 69 meV lower than the band there. That is more than the splitting, so the edge has been moved by something else, and no Rashba coefficient describes it. Close to Γ the band's branches part by 2αk, with α of 0.08 eV Å in every direction, which doesn't count as the edge's.", "The remaining notes are on the crystal's structure and ground state.", "Another structure of this formula, one from the Materials Project in space group I4_132, lies 15 meV per atom below the crystal."]}, "run_times": {"this_property": ["r²SCAN+SOC single point with band energies (6 atoms, 80 k-points, with a search for the band edges): 81 s on 16 vCPUs (Intel Xeon)."]}}